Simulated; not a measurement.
{"formula": "Ta2O5", "space_group": "C2/c", "property": "band gap", "method": {"name": "HSE06, without phonons or spin–orbit coupling, but for the values that name the coupling", "program": "dft", "known_error": "In our tests on 35 oxides of early transition metals to which it gave over 4 eV, HSE06's gap was always wider than the measured one, mostly an edge of absorption, by 1.0 eV on average."}, "notes": ["HSE06's band edges were sought on its k-mesh, at points where the ground state's bands lie at or near their edges, and where its own levels pointed to a narrower gap. So a place that symmetry doesn't fix is usually taken from those bands, and is only rough.", "The change that spin–orbit coupling makes to the gap is from HSE06 made self-consistent with it.", "Coordinates of k are in the reciprocal axes of the conventional cell."], "values": {"band_gap_eV": 4.73, "gap_type": "indirect", "valence_top_at": "Γ", "conduction_bottom_at": "near k = (0.17, 0.44, −0.08)", "least_direct_gap_eV": 4.94, "least_direct_gap_at": "near k = (0.78, 0.01, −0.27)", "band_gap_with_spin_orbit_eV": 4.7, "least_direct_gap_with_spin_orbit_eV": 4.92}, "measured": ["Measured on Ta2O5 (phase not stated): band gap 3.9 eV.", "Measured on Ta2O5 (Amm2): band gap 4.0 eV (powder, diffuse reflectance).", "Measured on Ta2O5 (phase not stated): band gap 4.0 eV (n-type)."], "structure": {"cell": {"a": 12.82, "b": 4.867, "c": 5.534, "beta": 103.83}, "sites": [["Ta", "8f", 0.1402, 0.2463, 0.2654], ["O", "4e", 0, 0.1031, 0.25], ["O", "8f", 0.1102, 0.4453, 0.9751], ["O", "8f", 0.2049, 0.0706, 0.6275]], "relaxed_in": "r²SCAN", "starting_structure": "a calculated one from the Open Quantum Materials Database"}, "ground_state": {"method": "r²SCAN", "program": "dft", "energy_above_hull_meV_per_atom": 0, "band_gap_eV": 3.67, "band_gap_with_spin_orbit_eV": 3.63, "magnetic_order": "none"}, "run_times": {"this_property": ["HSE06 single point with band energies, 2 runs (14 atoms): 26 s (30 k-points, bands at 2 k-points) and 53 s (36 k-points, bands at 4 k-points) on 16 vCPUs.", "HSE06+SOC single point with band energies (14 atoms, 30 k-points, bands at 2 k-points): 2.5 min on 16 vCPUs (AMD EPYC).", "Together these used 60 vCPU-minutes."]}}